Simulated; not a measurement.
{"compound": "Zn(C8H17N2)2", "formula": "C16H34N4Zn", "g_per_mol": 347.9, "ligands_with_charges_guessed_from_their_bond_lengths": {"C8H17N2": "C=C([N-]N(C)C)C(C)(C)C, bound by 1 C and 1 N"}, "crystal": "The start is a measured structure (at 223 K, Saba Javed and David M. Hoffman, 2008, doi:10.1021/ic801451v; COD 4306642). As it's used here, it's in P-1 and is made of molecules, with 2 C16H34N4Zn in a primitive cell.", "method": "Plane-wave PAW DFT in VASP 6.6.1, at 520 eV, without spin–orbit coupling. rev-vdW-DF2 relaxed the crystal, with its cell and in its starting symmetry unless a mode at Γ proved clearly unstable, and the free molecule. r²SCAN-D4, r²SCAN+rVV10 and, in all but the dearest crystals, PBE0-D4 are single points on those structures. The compound is taken to stay this crystal and to evaporate whole: melting, other crystal forms, the loss of a ligand and decomposition weren't calculated, so a value doesn't show that it can be sublimed. Each molecule is in a cube that keeps it over 9 Å from its images, with a dipole correction. The crystal's k-mesh is 2×2×2 for its energies, in a primitive cell of 8.8×9.5×12.5 Å, and repeats over at least 10.5 Å for its relaxation. PBE0's exact exchange is cut off at 7 Å in both phases. No larger or smaller molecule was tried in the vapour. Its vibrations weren't calculated, so it has no vapour pressure, and the crystal's stability is untested.", "known_errors": ["In a check against measurements, rev-vdW-DF2 met our marks for enthalpies and temperatures, but missed our mark for changes between like compounds. They're mostly halides, carbonyls, cyclopentadienyls and β-diketonates, with no amide or alkoxide. Some vibrations, single points and gases' shapes were redone after its first scores.", "On 69 measured crystals the enthalpy's mean error was 13% in rev-vdW-DF2, 13% in r²SCAN-D4, 19% in r²SCAN+rVV10 and 11% in PBE0-D4, with biases of +8%, +3%, +17% and +3%. Part of that is the measurements', as two of one compound differ by 13% on average, in the 39 that have several. In rev-vdW-DF2 the change between 92 like pairs was off by 14 kJ/mol (81% of its mean size), with the right sign in 40 of the 53 changes of 10 kJ/mol or more.", "On 29, the kelvins at which a measured pressure is reached were off by 8%, 12%, 8% and 12%, in that order of methods, and the pressures by a mean 1.0, 1.6, 1.0 and 1.7 powers of ten. For the 16 metal-organics, hypothetical packings included, log10 of the calculated pressure over the measured one averaged +1.2, +1.9, +0.1 and +2.4, and 9 M(acac)3's entropies of sublimation were 12 to 20% too high, which r²SCAN+rVV10's high enthalpies offset.", "Hypothetical packings were off by 24% in 25 enthalpies and 15% in 6 temperatures, in rev-vdW-DF2. The worst temperature, ZrBr4's, was off by -44%.", "A second DFT program, our DFT code, repeated 44 early crystals' static energies on the same structures. It differed by a mean 1.5% in r²SCAN+rVV10, but was always lower in rev-vdW-DF2: by 4 to 7% for compounds with carbon, and by up to 18% for halides.", "In small crystals, 680 eV (six tested) or finer grids (five) moved the static energies by 0.6% at most. Another 3 Å on the least vacuum and the mesh's least repeat (eleven) moved them by up to 0.3%, or 2% in SbI3. A larger cell for the vibrations moved six crystals' entropies by up to 1.6%, and their lowest optical modes by up to 7%, but in 39 whose first cell had forces of over 0.04 eV/Å it moved the entropy by up to 6%, and in 17 of those a low mode by 10 to 58%. ", "For a random 30 early molecules of over 35 atoms, a longer search of the gas's shapes, from another seed, gained at most 0.6 kJ/mol (0.3% of the static energy). "], "spin": {"net_unpaired_electrons": "0", "about": "No other spin of the crystal's own molecule was calculated."}, "sublimation": [{"change": "Zn(C8H17N2)2, crystal → Zn(C8H17N2)2, gas", "static_energy_kJ_per_mol": {"rev-vdW-DF2": 118.3, "r²SCAN-D4": 108.6, "r²SCAN+rVV10": 126.4, "PBE0-D4": 98.6, "range": "27.8 kJ/mol, 25% of their mean size"}, "enthalpy_at_298_K_kJ_per_mol_guessed_as_2RT_less": {"rev-vdW-DF2": 113.3, "r²SCAN-D4": 103.6, "r²SCAN+rVV10": 121.5, "PBE0-D4": 93.6, "range": "27.9 kJ/mol, 26% of their mean size"}}], "parts_of_the_first_static_energy_kJ_per_mol": {"parting_the_rigid_molecules_in_rev-vdW-DF2": 122.7, "their_relaxing_in_the_gas_in_rev-vdW-DF2": -4.4, "the_D4_term_of_r²SCAN-D4": 73.7, "the_D4_term_of_PBE0-D4": 115.1}, "in_rev-vdW-DF2": {"mean_bonds_Å": {"measured": {"Zn–C": 1.996, "Zn–N": 2.202}, "relaxed_crystal": {"Zn–C": 2.007, "Zn–N": 2.236}, "gas": {"Zn–C": 2.006, "Zn–N": 2.269}}, "crystal": {"density_g_per_cm3": 1.226, "short_contacts_between_molecules_Å": {"C···H": 2.74, "H···H": 2.25, "N···H": 2.95, "Zn···C": 3.84}, "space_group": "P-1", "hall_symbol": "-P 1", "cell_Å_and_degrees": [8.788, 9.494, 12.453, 73.779, 70.862, 86.524], "fractional_sites": "Zn 0.3416 0.4559 0.6923; N 0.0951 0.2917 0.9134; N 0.3377 0.7792 0.6513; N 0.2527 0.3588 0.8884; N 0.2318 0.6730 0.6429; C 0.0800 0.2584 0.8228; C 0.4815 0.7320 0.6446; C 0.9346 0.0584 0.7946; C 0.8029 0.1589 0.9671; C 0.8359 0.3161 0.7618; C 0.7511 0.8657 0.5646; C 0.5125 0.9738 0.6869; C 0.6259 0.7447 0.7828; C 0.9141 0.1974 0.8381; C 0.5918 0.8301 0.6686; C 0.2312 0.4575 0.9641; C 0.3639 0.2427 0.9170; C 0.0682 0.6976 0.7149; C 0.2376 0.6975 0.5193; C 0.2096 0.2820 0.7072; C 0.5384 0.5901 0.6211; H 0.8149 0.0171 0.8040; H 0.9901 0.9707 0.8472; H 0.0094 0.0803 0.7010; H 0.6842 0.1192 0.9727; H 0.7853 0.2543 0.0030; H 0.8528 0.0715 0.0239; H 0.7234 0.2719 0.7606; H 0.9159 0.3544 0.6695; H 0.8062 0.4116 0.7981; H 0.7296 0.9286 0.4822; H 0.8138 0.7651 0.5501; H 0.8321 0.9329 0.5835; H 0.3962 0.9519 0.7588; H 0.4905 0.0414 0.6061; H 0.5930 0.0374 0.7094; H 0.7132 0.8079 0.7989; H 0.6767 0.6369 0.7776; H 0.5144 0.7274 0.8594; H 0.1441 0.5410 0.9460; H 0.3484 0.5120 0.9438; H 0.1870 0.3966 0.0588; H 0.3124 0.1740 0.0090; H 0.4785 0.2948 0.9063; H 0.3868 0.1725 0.8570; H 0.0294 0.8086 0.6784; H 0.0661 0.6872 0.8054; H 0.9853 0.6144 0.7161; H 0.1978 0.8087 0.4845; H 0.1571 0.6151 0.5164; H 0.3607 0.6845 0.4634; H 0.1628 0.2818 0.6356; H 0.2958 0.1924 0.7103; H 0.6493 0.5561 0.6424; H 0.5660 0.5992 0.5260"}, "gas": {"Zn(C8H17N2)2": {"search": "The learned potential OrbMol-v2 relaxed 24 shaken starts, with any groups turned, and no other isomer tried. DFT relaxed the shape that it has in the crystal's start, and the potential's lowest. They ended within 0.3 kJ/mol.", "ligand_atoms_at_bonding_distance": "Zn has 2 C and 2 N", "dipole_D": 0.96, "structure_Å": "Zn -0.719 0.023 -0.701; N 0.097 -2.324 0.904; N 0.982 2.290 0.149; N 0.698 -1.693 -0.262; N -0.190 1.677 0.758; C -1.185 -2.132 0.991; C 1.032 2.137 -1.141; C -2.941 -3.729 1.752; C -0.869 -3.467 3.134; C -2.535 -1.610 3.045; C 1.803 3.765 -2.863; C 3.224 3.392 -0.835; C 3.036 1.594 -2.557; C -1.865 -2.733 2.228; C 2.272 2.720 -1.831; C 2.099 -1.408 0.080; C 0.659 -2.631 -1.398; C 0.175 1.336 2.140; C -1.296 2.652 0.777; C -1.977 -1.377 -0.011; C -0.012 1.441 -1.932; H -3.441 -4.185 2.622; H -2.486 -4.537 1.157; H -3.706 -3.236 1.134; H -1.401 -3.869 4.012; H -0.074 -2.792 3.484; H -0.384 -4.298 2.604; H -3.077 -2.048 3.899; H -3.258 -1.033 2.449; H -1.780 -0.916 3.447; H 1.245 4.577 -2.368; H 1.151 3.317 -3.627; H 2.675 4.209 -3.369; H 3.570 2.681 -0.071; H 2.733 4.224 -0.311; H 4.102 3.783 -1.375; H 3.890 2.022 -3.105; H 2.404 1.060 -3.282; H 3.432 0.864 -1.834; H 2.137 -0.716 0.929; H 2.582 -0.933 -0.786; H 2.638 -2.336 0.347; H 1.184 -3.571 -1.143; H 1.148 -2.162 -2.265; H -0.380 -2.865 -1.660; H 0.485 2.237 2.701; H 1.002 0.616 2.135; H -0.695 0.873 2.628; H -0.998 3.565 1.325; H -2.166 2.194 1.272; H -1.575 2.927 -0.248; H -2.965 -1.085 0.366; H -2.152 -1.989 -0.914; H 0.332 1.169 -2.937; H -0.899 2.086 -2.065"}}}, "run_times": ["r²SCAN single point on a molecule, to choose its spin, in VASP (55 atoms): 66 s on 16 vCPUs (AMD EPYC).", "rev-vdW-DF2 relaxation of a crystal and its cell in VASP (110 atoms): 665 s on 16 vCPUs (AMD EPYC).", "single points on a crystal, up to r²SCAN+rVV10, in VASP (110 atoms): 605 s on 16 vCPUs (AMD EPYC).", "single points on a crystal, up to PBE0, in VASP (110 atoms): 7,222 s on 32 vCPUs (AMD EPYC).", "rev-vdW-DF2 single point on a molecule in its crystal's shape, in VASP (55 atoms): 183 s on 16 vCPUs (Intel Xeon).", "a search of a molecule's shapes, with the learned potential OrbMol-v2 (55 atoms): 181 s on 8 vCPUs (AMD EPYC).", "rev-vdW-DF2 relaxation of a molecule in VASP, 2 runs (55 atoms): 848 to 1,272 s each on 16 vCPUs (AMD EPYC).", "single points on a molecule, up to r²SCAN+rVV10, in VASP (55 atoms): 501 s on 16 vCPUs (Intel Xeon).", "single points on a molecule, up to PBE0, in VASP (55 atoms): 398 s on 16 vCPUs (AMD EPYC)."]}